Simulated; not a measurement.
{"formula": "RaSn3S4", "space_group": "Pm", "property": "relaxed structure and formation energy", "method": {"name": "r²SCAN+rVV10", "program": "dft", "known_error": "On compounds with a large volume per atom in our tests, it missed measured formation enthalpies by 0.06 eV per atom and volumes by 1.7% on average."}, "notes": ["A learned potential took the relaxation's first steps, and DFT finished it. No distortion of lower symmetry was looked for, except any that an order of spins or orbitals brings, so the crystal may be unstable against one.", "The values with spin–orbit coupling rest on a further run, with no atom moved. All the others leave it out.", "The hull is built from a list of measured and predicted phases of these elements, in the same method. Most of those were relaxed by a learned potential and then loosely by DFT, which in a few left the potential's cell as it was.", "A label such as Sn1 counts that element's sites, in the structure's order.", "The formation energy is relative to bcc Ra, grey Sn and orthorhombic S₈.", "Our list of phases has no other structure of this formula, so none was compared.", "Nearly all the compounds of Ra from which the hull is built are copies of like elements' compounds, so a missing competing phase is likelier than usual.", "Radium has no stable isotope, so this crystal is radioactive."], "caution": "Some of these results are doubtful; see the notes after them.", "values": {"formation_energy_eV_per_atom": -0.948, "energy_above_hull_meV_per_atom": 57, "cohesive_energy_eV_per_atom": 3.99, "band_gap_eV": 1.05, "gap_is_direct": false, "least_direct_gap_eV": 1.06, "density_g_per_cm3": 5.4, "volume_Å3_per_atom": 27.33, "magnetic_order": "none", "formation_energy_with_spin_orbit_eV_per_atom": -0.941, "band_gap_with_spin_orbit_eV": 1.0, "least_direct_gap_with_spin_orbit_eV": 1.0, "dimensions_of_bonding": 3, "is_polar": true, "nearest_neighbours_Å": {"Sn–S": 2.51, "Ra–S": 3.18}, "neighbours": {"Ra": "6 S (4 at 3.18, 1 at 3.28 and 1 at 3.38 Å)", "Sn1 and Sn2": "4 S (3 at 2.54 to 2.78 and 1 at 3.13 to 3.30 Å) and 2 Sn at 3.46 Å [SnS₄, all to one side, with angles of 75 to 167°; more S from 3.55 Å]", "Sn3": "3 S (1 at 2.51 and 2 at 2.62 Å) [SnS₃ trigonal pyramid]", "S1": "3 Sn (2 at 2.62 and 1 at 3.13 Å, the nearest two 103° apart) and 1 Ra at 3.38 Å", "S2": "3 Sn (2 at 2.65 and 1 at 2.78 Å) and 1 Ra at 3.28 Å", "S3": "1 Sn at 2.54 Å and 4 Ra at 3.18 Å", "S4": "4 Sn (1 at 2.51, 2 at 2.67 and 1 at 3.30 Å)"}, "shortest_distances_of_other_pairs_Å": {"Ra–Sn": 3.77}, "lowest_mixture_of_other_formulas": [{"formula": "RaSn2S3", "space_group": "P2_1/m", "share_of_atoms": 0.75, "formation_energy_eV_per_atom": -1.166, "structure_is_by_analogy": true}, {"formula": "SnS", "space_group": "Pnma", "share_of_atoms": 0.25, "formation_energy_eV_per_atom": -0.522, "structure_is_from": "the Materials Project"}], "energy_above_that_mixture_meV_per_atom": 57}, "structure": {"cell": {"a": 4.59, "b": 4.095, "c": 11.635, "beta": 91.67}, "sites": [["Ra", "1a", 0, 0, 0], ["Sn", "1a", 0.196, 0, 0.5128], ["Sn", "1b", 0.5413, 0.5, 0.7136], ["Sn", "1b", 0.7255, 0.5, 0.247], ["S", "1a", 0.371, 0, 0.2548], ["S", "1a", 0.9094, 0, 0.7197], ["S", "1b", 0.4942, 0.5, 0.9308], ["S", "1b", 0.8435, 0.5, 0.4594]], "relaxed_in": "r²SCAN+rVV10", "before_relaxation": {"source": "a guess, made by putting other elements into another crystal's structure, with its cell estimated from like compounds, by learned potentials and a fit to DFT's volumes", "space_group": "Pm", "cell": {"a": 4.6, "b": 4.163, "c": 11.76, "beta": 91.49}, "sites": [["Ra", "1a", 0, 0, 0], ["Sn", "1a", 0.1955, 0, 0.5097], ["Sn", "1b", 0.5424, 0.5, 0.7173], ["Sn", "1b", 0.7148, 0.5, 0.2511], ["S", "1a", 0.3623, 0, 0.2644], ["S", "1a", 0.9022, 0, 0.7205], ["S", "1b", 0.493, 0.5, 0.9341], ["S", "1b", 0.8453, 0.5, 0.4611]]}}, "notes_on_the_results": {"notes": ["Through its 6 S, Ra shares edges with 4 Ra and 2 Sn, and corners with 4 Ra (Ra–S–Ra 151°) and 6 Sn. Through its 4 S, Sn1 shares edges with 2 Sn, and corners with 2 Ra and 6 Sn (Sn–S–Sn 100 to 110°). Through its 4 S, Sn2 shares edges with 2 Ra and 2 Sn, and corners with 2 Ra and 3 Sn (Sn–S–Sn 101 to 143°). Through its 3 S, Sn3 shares corners with 2 Ra and 7 Sn (Sn–S–Sn 102 to 143°).", "The relaxed crystal is itself among the listed phases, one built by analogy with a form of BaSn₃S₄.", "No moments survive from a start with parallel spins.", "The band gap is indirect, from the zone-boundary point k = (0.5, 0, 0) to a point near k = (0.47, 0, −0.29). At their nearest, the two edges' k-points lie 0.16 Å⁻¹ apart. The least direct gap lies at a point near k = (0.47, 0, −0.24). Here k is in the reciprocal axes of the conventional cell.", "At its size, the gap in r²SCAN+rVV10 is typically 20 to 40% too narrow, by our tests, and can be under half the real one."]}, "run_times": {"relaxation_and_ground_state": ["The learned potential PET-MAD, first guess at the structure, which DFT may not use (8 atoms): 18 s on 4 vCPUs (Intel Xeon).", "r²SCAN+rVV10 single point, 3 runs (8 atoms): from 33 s (32 k-points) to 2.0 min (50 k-points, spin-polarised) on 4 vCPUs (Intel Xeon), summing to 3.8 min.", "r²SCAN+rVV10 relaxation (8 atoms, 50 k-points, 9 steps): 1.7 min on 16 vCPUs (Intel Xeon).", "r²SCAN+rVV10 single point with band energies (8 atoms, 50 k-points, bands at 109 k-points): 36 s on 16 vCPUs (Intel Xeon).", "r²SCAN+rVV10 single point with band energies, 4 runs (8 atoms, 50 k-points): from 47 s (bands at 10 k-points) to 83 s (bands at 49 k-points) on 4 vCPUs (Intel Xeon), summing to 4.4 min.", "r²SCAN+rVV10+SOC single point with band energies (8 atoms, 32 k-points, bands at 16 k-points): 43 s on 16 vCPUs (Intel Xeon).", "Together these used 82 vCPU-minutes."]}}